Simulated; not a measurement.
{"series": "Wet etching by H₂O₂, as an oxidant, with 3 further water molecules: Si(SiH₃)–H, with H or F on the centre", "what_changes": "the number of F groups on the centre", "about": "These values are gathered from the members' own records, and the series may have further members that aren't given here. A pair of members is compared in the methods that have both. The methods disagree on it if two put it in opposite orders, each by more than any stated margin, and it's otherwise too close to tell if one is within that margin. Signs are counted likewise. A percentage is null where the mean size is within the margin. Agreement between methods doesn't show that they're right.", "quantities": [{"quantity": "the free-energy barrier at 25 °C, in kJ/mol, as the largest rise from the separate reactants, their complex or an intermediate", "methods_and_checks": ["Each cluster is a free molecule, whose name gives the bond that breaks after a dash, or as atoms 1 and 2 of its SMILES, and one step's rate isn't a film's etch rate. The functionals' values are def2-TZVPD single points by PySCF 2.15.1, in SMD water unless another continuum is named, on B3LYP-D4's structures, which a learned potential proposed, and with B3LYP-D4's vibrations. Any CCSD(T) is Psi4 1.11's DLPNO, with MP2's correction to the basis limit and ωB97M-V's solvation. The separate reactants are the cluster alone, and the etchant with its waters, each at 1 mol/L but for water, which is pure. Every method's barrier is along the path whose top is the lowest found by ωB97M-V, though it may start from a minimum beside that path, and every method's highest free energy is on that same path, which needn't be the lowest by the other methods. These calculations missed their check against measurements. ωB97M-V's barriers are 13 kJ/mol (17%) off on average for molecules in water, and order 49 of 53 clearly different pairs rightly, but its differences are about as far off as the measured ones are large. Against films' etch rates it's 27 kJ/mol (30%) off for Si, Ge and their compounds, and 44 (54%) too low for metals' oxides. It orders only 24 of 35 clear pairs of films rightly, and wrongly makes nitride faster than silica in dilute HF, and Ge slower than Si in H₂O₂.", "In our oxidations by peroxides, ωB97M-V is on average 14 kJ/mol (about 12% of the barrier) above CCSD(T) at 100 highest saddles whose O–O is over 1.7 Å, by up to 49, but on average level with it at 292 shorter ones. So a barrier with a long O–O is probably too high, and its choice between two mechanisms with unlike O–O lengths is unreliable.", "The products' complex is the lowest oxidised form that was found, which may lie further steps beyond the last saddle."], "members": [{"member": "SiH₂(SiH₃)–H", "note": "Oxidation in one step.", "ωB97M-V": 145.2, "PBE0-D3(BJ)": 132.1, "r²SCAN-D4": 103.8, "LC-ωPBE-D3(BJ)": 164.0, "CCSD(T)": 148.1, "ωB97M-V in C-PCM": 148.0}, {"member": "SiH(SiH₃)F–H", "note": "Oxidation in several steps.", "ωB97M-V": 112.2, "PBE0-D3(BJ)": 90.4, "r²SCAN-D4": 51.3, "LC-ωPBE-D3(BJ)": 130.6, "CCSD(T)": 110.6, "ωB97M-V in C-PCM": 120.8}, {"member": "Si(SiH₃)F₂–H", "note": "Oxidation in several steps.", "ωB97M-V": 97.2, "PBE0-D3(BJ)": 73.9, "r²SCAN-D4": 32.4, "LC-ωPBE-D3(BJ)": 116.1, "CCSD(T)": 94.4, "ωB97M-V in C-PCM": 104.0}], "agreement": {"margin": 4.0, "all methods": {"on_each_member's_sign": {"agree": 3, "disagree": 0}, "on_each_pair's_order": {"agree": 3, "disagree": 0}}, "PBE0-D3(BJ) against ωB97M-V": {"on_each_member's_sign": {"agree": 3, "disagree": 0}, "on_each_pair's_order": {"agree": 3, "disagree": 0}, "mean_difference": -19.4, "mean_absolute_difference_as_percent_of_the_mean_size": 16.4, "mean_absolute_difference_in_changes_between_members_as_percent_of_their_mean_size": 21.3}, "r²SCAN-D4 against ωB97M-V": {"on_each_member's_sign": {"agree": 3, "disagree": 0}, "on_each_pair's_order": {"agree": 3, "disagree": 0}, "mean_difference": -55.7, "mean_absolute_difference_as_percent_of_the_mean_size": 47.1, "mean_absolute_difference_in_changes_between_members_as_percent_of_their_mean_size": 48.8}, "LC-ωPBE-D3(BJ) against ωB97M-V": {"on_each_member's_sign": {"agree": 3, "disagree": 0}, "on_each_pair's_order": {"agree": 3, "disagree": 0}, "mean_difference": 18.7, "mean_absolute_difference_as_percent_of_the_mean_size": 15.8, "mean_absolute_difference_in_changes_between_members_as_percent_of_their_mean_size": 1.0}, "CCSD(T) against ωB97M-V": {"on_each_member's_sign": {"agree": 3, "disagree": 0}, "on_each_pair's_order": {"agree": 3, "disagree": 0}, "mean_difference": -0.5, "mean_absolute_difference_as_percent_of_the_mean_size": 2.1, "mean_absolute_difference_in_changes_between_members_as_percent_of_their_mean_size": 11.9}, "ωB97M-V in C-PCM against ωB97M-V": {"on_each_member's_sign": {"agree": 3, "disagree": 0}, "on_each_pair's_order": {"agree": 3, "disagree": 0}, "mean_difference": 6.07, "mean_absolute_difference_as_percent_of_the_mean_size": 5.1, "mean_absolute_difference_in_changes_between_members_as_percent_of_their_mean_size": 12.1}}}, {"quantity": "the path's highest free energy above the separate reactants at 25 °C, in kJ/mol", "methods_and_checks": ["Each cluster is a free molecule, whose name gives the bond that breaks after a dash, or as atoms 1 and 2 of its SMILES, and one step's rate isn't a film's etch rate. The functionals' values are def2-TZVPD single points by PySCF 2.15.1, in SMD water unless another continuum is named, on B3LYP-D4's structures, which a learned potential proposed, and with B3LYP-D4's vibrations. Any CCSD(T) is Psi4 1.11's DLPNO, with MP2's correction to the basis limit and ωB97M-V's solvation. The separate reactants are the cluster alone, and the etchant with its waters, each at 1 mol/L but for water, which is pure. Every method's barrier is along the path whose top is the lowest found by ωB97M-V, though it may start from a minimum beside that path, and every method's highest free energy is on that same path, which needn't be the lowest by the other methods. These calculations missed their check against measurements. ωB97M-V's barriers are 13 kJ/mol (17%) off on average for molecules in water, and order 49 of 53 clearly different pairs rightly, but its differences are about as far off as the measured ones are large. Against films' etch rates it's 27 kJ/mol (30%) off for Si, Ge and their compounds, and 44 (54%) too low for metals' oxides. It orders only 24 of 35 clear pairs of films rightly, and wrongly makes nitride faster than silica in dilute HF, and Ge slower than Si in H₂O₂.", "In our oxidations by peroxides, ωB97M-V is on average 14 kJ/mol (about 12% of the barrier) above CCSD(T) at 100 highest saddles whose O–O is over 1.7 Å, by up to 49, but on average level with it at 292 shorter ones. So a barrier with a long O–O is probably too high, and its choice between two mechanisms with unlike O–O lengths is unreliable.", "The products' complex is the lowest oxidised form that was found, which may lie further steps beyond the last saddle."], "members": [{"member": "SiH₂(SiH₃)–H", "ωB97M-V": 145.2, "PBE0-D3(BJ)": 132.1, "r²SCAN-D4": 103.8, "LC-ωPBE-D3(BJ)": 164.0, "CCSD(T)": 148.1, "ωB97M-V in C-PCM": 148.0}, {"member": "SiH(SiH₃)F–H", "ωB97M-V": 112.2, "PBE0-D3(BJ)": 90.4, "r²SCAN-D4": 51.3, "LC-ωPBE-D3(BJ)": 130.6, "CCSD(T)": 110.6, "ωB97M-V in C-PCM": 120.8}, {"member": "Si(SiH₃)F₂–H", "ωB97M-V": 97.2, "PBE0-D3(BJ)": 73.9, "r²SCAN-D4": 32.4, "LC-ωPBE-D3(BJ)": 116.1, "CCSD(T)": 94.4, "ωB97M-V in C-PCM": 104.0}], "agreement": {"margin": 4.0, "all methods": {"on_each_member's_sign": {"agree": 3, "disagree": 0}, "on_each_pair's_order": {"agree": 3, "disagree": 0}}, "PBE0-D3(BJ) against ωB97M-V": {"on_each_member's_sign": {"agree": 3, "disagree": 0}, "on_each_pair's_order": {"agree": 3, "disagree": 0}, "mean_difference": -19.4, "mean_absolute_difference_as_percent_of_the_mean_size": 16.4, "mean_absolute_difference_in_changes_between_members_as_percent_of_their_mean_size": 21.3}, "r²SCAN-D4 against ωB97M-V": {"on_each_member's_sign": {"agree": 3, "disagree": 0}, "on_each_pair's_order": {"agree": 3, "disagree": 0}, "mean_difference": -55.7, "mean_absolute_difference_as_percent_of_the_mean_size": 47.1, "mean_absolute_difference_in_changes_between_members_as_percent_of_their_mean_size": 48.8}, "LC-ωPBE-D3(BJ) against ωB97M-V": {"on_each_member's_sign": {"agree": 3, "disagree": 0}, "on_each_pair's_order": {"agree": 3, "disagree": 0}, "mean_difference": 18.7, "mean_absolute_difference_as_percent_of_the_mean_size": 15.8, "mean_absolute_difference_in_changes_between_members_as_percent_of_their_mean_size": 1.0}, "CCSD(T) against ωB97M-V": {"on_each_member's_sign": {"agree": 3, "disagree": 0}, "on_each_pair's_order": {"agree": 3, "disagree": 0}, "mean_difference": -0.5, "mean_absolute_difference_as_percent_of_the_mean_size": 2.1, "mean_absolute_difference_in_changes_between_members_as_percent_of_their_mean_size": 11.9}, "ωB97M-V in C-PCM against ωB97M-V": {"on_each_member's_sign": {"agree": 3, "disagree": 0}, "on_each_pair's_order": {"agree": 3, "disagree": 0}, "mean_difference": 6.07, "mean_absolute_difference_as_percent_of_the_mean_size": 5.1, "mean_absolute_difference_in_changes_between_members_as_percent_of_their_mean_size": 12.1}}}, {"quantity": "the free energy of the whole reaction with the neutral reagent, between separate molecules with no explicit water at 25 °C, in kJ/mol", "methods_and_checks": ["Each cluster is a free molecule, whose name gives the bond that breaks after a dash, or as atoms 1 and 2 of its SMILES, and one step's rate isn't a film's etch rate. The functionals' values are def2-TZVPD single points by PySCF 2.15.1, in SMD water unless another continuum is named, on B3LYP-D4's structures, which a learned potential proposed, and with B3LYP-D4's vibrations. Any CCSD(T) is Psi4 1.11's DLPNO, with MP2's correction to the basis limit and ωB97M-V's solvation. The separate reactants are the cluster alone, and the etchant with its waters, each at 1 mol/L but for water, which is pure.", "Against eight measured equilibria, ωB97M-V's net reactions are 28 kJ/mol (109%) too favourable for the four in which HF replaces a borate's OH, and 6 (47%) off on average for the rest."], "members": [{"member": "SiH₂(SiH₃)–H", "ωB97M-V": -406.1, "PBE0-D3(BJ)": -399.2, "r²SCAN-D4": -401.0, "LC-ωPBE-D3(BJ)": -406.6, "CCSD(T)": -417.8, "ωB97M-V in C-PCM": -403.6}, {"member": "SiH(SiH₃)F–H", "ωB97M-V": -438.5, "PBE0-D3(BJ)": -432.0, "r²SCAN-D4": -435.6, "LC-ωPBE-D3(BJ)": -438.8, "CCSD(T)": -449.8, "ωB97M-V in C-PCM": -436.0}, {"member": "Si(SiH₃)F₂–H", "ωB97M-V": -455.0, "PBE0-D3(BJ)": -448.0, "r²SCAN-D4": -452.1, "LC-ωPBE-D3(BJ)": -455.2, "CCSD(T)": -466.6, "ωB97M-V in C-PCM": -452.8}], "agreement": {"margin": 4.0, "all methods": {"on_each_member's_sign": {"agree": 3, "disagree": 0}, "on_each_pair's_order": {"agree": 3, "disagree": 0}}, "PBE0-D3(BJ) against ωB97M-V": {"on_each_member's_sign": {"agree": 3, "disagree": 0}, "on_each_pair's_order": {"agree": 3, "disagree": 0}, "mean_difference": 6.8, "mean_absolute_difference_as_percent_of_the_mean_size": 1.6, "mean_absolute_difference_in_changes_between_members_as_percent_of_their_mean_size": 1.0}, "r²SCAN-D4 against ωB97M-V": {"on_each_member's_sign": {"agree": 3, "disagree": 0}, "on_each_pair's_order": {"agree": 3, "disagree": 0}, "mean_difference": 3.63, "mean_absolute_difference_as_percent_of_the_mean_size": 0.8, "mean_absolute_difference_in_changes_between_members_as_percent_of_their_mean_size": 4.5}, "LC-ωPBE-D3(BJ) against ωB97M-V": {"on_each_member's_sign": {"agree": 3, "disagree": 0}, "on_each_pair's_order": {"agree": 3, "disagree": 0}, "mean_difference": -0.333, "mean_absolute_difference_as_percent_of_the_mean_size": 0.1, "mean_absolute_difference_in_changes_between_members_as_percent_of_their_mean_size": 0.6}, "CCSD(T) against ωB97M-V": {"on_each_member's_sign": {"agree": 3, "disagree": 0}, "on_each_pair's_order": {"agree": 3, "disagree": 0}, "mean_difference": -11.5, "mean_absolute_difference_as_percent_of_the_mean_size": 2.7, "mean_absolute_difference_in_changes_between_members_as_percent_of_their_mean_size": 0.8}, "ωB97M-V in C-PCM against ωB97M-V": {"on_each_member's_sign": {"agree": 3, "disagree": 0}, "on_each_pair's_order": {"agree": 3, "disagree": 0}, "mean_difference": 2.4, "mean_absolute_difference_as_percent_of_the_mean_size": 0.6, "mean_absolute_difference_in_changes_between_members_as_percent_of_their_mean_size": 0.6}}}]}